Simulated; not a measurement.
{"series": "Crystals of Cr with 3 ligands bound by 2 N", "what_changes": "the ligands, or the crystal's form", "about": "These values are gathered from the members' own records, and the series may have further members that aren't given here. A pair of members is compared in the methods that have both. The methods disagree on it if two put it in opposite orders, each by more than any stated margin, and it's otherwise too close to tell if one is within that margin. Signs are counted likewise. A percentage is null where the mean size is within the margin. Agreement between methods doesn't show that they're right.", "quantities": [{"quantity": "the static energy of sublimation, in kJ/mol", "methods_and_checks": ["Plane-wave PAW DFT in VASP 6.6.1, at 520 eV, without spin–orbit coupling. rev-vdW-DF2 relaxed the crystal, with its cell and in its starting symmetry unless a mode at Γ proved clearly unstable, and the free molecule. r²SCAN-D4, r²SCAN+rVV10 and, in all but the dearest crystals, PBE0-D4 are single points on those structures. The compound is taken to stay this crystal and to evaporate whole: melting, other crystal forms, the loss of a ligand and decomposition weren't calculated, so a value doesn't show that it can be sublimed. In a check against measurements, rev-vdW-DF2 met our marks for enthalpies and temperatures, but missed our mark for changes between like compounds. They're mostly halides, carbonyls, cyclopentadienyls and β-diketonates, with no amide or alkoxide. Some vibrations, single points and gases' shapes were redone after its first scores. On 69 measured crystals the enthalpy's mean error was 13% in rev-vdW-DF2, 13% in r²SCAN-D4, 19% in r²SCAN+rVV10 and 11% in PBE0-D4, with biases of +8%, +3%, +17% and +3%. Part of that is the measurements', as two of one compound differ by 13% on average, in the 39 that have several. In rev-vdW-DF2 the change between 92 like pairs was off by 14 kJ/mol (81% of its mean size), with the right sign in 40 of the 53 changes of 10 kJ/mol or more. On 29, the kelvins at which a measured pressure is reached were off by 8%, 12%, 8% and 12%, in that order of methods, and the pressures by a mean 1.0, 1.6, 1.0 and 1.7 powers of ten. For the 16 metal-organics, hypothetical packings included, log10 of the calculated pressure over the measured one averaged +1.2, +1.9, +0.1 and +2.4, and 9 M(acac)3's entropies of sublimation were 12 to 20% too high, which r²SCAN+rVV10's high enthalpies offset. Hypothetical packings were off by 24% in 25 enthalpies and 15% in 6 temperatures, in rev-vdW-DF2. The worst temperature, ZrBr4's, was off by -44%."], "members": [{"member": "Cr(tBu-amd)2(C5H7N2) (tBu-amd is CC(C)(C)N=C(C)[N-]C(C)(C)C; C5H7N2 is Cc1cc(C)[n-]n1) in P2_1/c, COD 7007628", "rev-vdW-DF2": 141.0, "r²SCAN-D4": 124.4, "r²SCAN+rVV10": 146.1, "PBE0-D4": 117.3}, {"member": "Cr(tBu-amd)2(C4H6N3) (tBu-amd is CC(C)(C)N=C(C)[N-]C(C)(C)C; C4H6N3 is Cc1n[n-]c(C)n1) in C2/c, COD 7007627", "rev-vdW-DF2": 149.2, "r²SCAN-D4": 130.6, "r²SCAN+rVV10": 153.4, "PBE0-D4": 124.1}], "agreement": {"margin": 2.0, "all methods": {"on_each_member's_sign": {"agree": 2, "disagree": 0}, "on_each_pair's_order": {"agree": 1, "disagree": 0}}, "r²SCAN-D4 against rev-vdW-DF2": {"on_each_member's_sign": {"agree": 2, "disagree": 0}, "on_each_pair's_order": {"agree": 1, "disagree": 0}, "mean_difference": -17.6, "mean_absolute_difference_as_percent_of_the_mean_size": 12.1, "mean_absolute_difference_in_changes_between_members_as_percent_of_their_mean_size": 24.4}, "r²SCAN+rVV10 against rev-vdW-DF2": {"on_each_member's_sign": {"agree": 2, "disagree": 0}, "on_each_pair's_order": {"agree": 1, "disagree": 0}, "mean_difference": 4.65, "mean_absolute_difference_as_percent_of_the_mean_size": 3.2, "mean_absolute_difference_in_changes_between_members_as_percent_of_their_mean_size": 11.0}, "PBE0-D4 against rev-vdW-DF2": {"on_each_member's_sign": {"agree": 2, "disagree": 0}, "on_each_pair's_order": {"agree": 1, "disagree": 0}, "mean_difference": -24.4, "mean_absolute_difference_as_percent_of_the_mean_size": 16.8, "mean_absolute_difference_in_changes_between_members_as_percent_of_their_mean_size": 17.1}}}]}